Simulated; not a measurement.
{"formula": "AgZnGaTe3", "space_group": "Cm", "property": "point defect", "of": {"defect": "Mg on Ga's site"}, "method": {"name": "HSE06 supercell at one k-point, with the atoms held where r²SCAN+rVV10 left them after a search in PBEsol, and corrected for its size", "program": "VASP 6.6.1, with our DFT code for the band gap and the permittivities, and pydefect 0.10.1 for the correction", "known_error": "Only two deep acceptors' levels were checked, which were 0.06 and 0.13 eV deeper than measured."}, "notes": ["Charges from +1 to −1 were calculated, in a supercell of 48 atoms whose images lie 10.7 Å apart. There, at one mean-value k-point, away from Γ, VASP relaxed seven defect structures with PBEsol, and then, with r²SCAN+rVV10, the best at each charge that the defect held. A relaxation stops, often at its first step in the second functional, once it is predicted to gain under 4 meV more in the first or 8 meV in the second, and that gain is counted. One that runs out of steps may have up to 50 meV left. The size correction (after Kumagai and Oba) uses a static permittivity of 10.5 to 11.2 by axis, from our DFT code's perturbation theory with r²SCAN. That functional gives this crystal a direct gap of only 0.53 eV, so the permittivity is a rough one, from a coarse k-mesh that avoids the points of high symmetry.", "Only the nearest neighbours are listed, so longer bonds may be left out.", "The remaining notes are on the crystal's structure and ground state.", "r²SCAN+rVV10 puts Cu's and Ag's filled d levels too high, so such a compound's gap is typically 0.6 to 1.1 eV too narrow, and can close.", "With spin–orbit coupling a gap in r²SCAN+rVV10 is usually too narrow, so it needn't be nearer the real one than the gap without."], "caution": "Some of these results are doubtful; see the notes after them.", "structure": {"cell": {"a": 14.475, "b": 4.325, "c": 6.264, "beta": 115.54}, "sites": [["Ag", "2a", 0, 0, 0], ["Zn", "2a", 0.3327, 0, 0.3272], ["Ga", "2a", 0.6645, 0, 0.6748], ["Te", "2a", 0.1719, 0, 0.4286], ["Te", "2a", 0.4971, 0, 0.7254], ["Te", "2a", 0.8269, 0, 0.0819]], "relaxed_in": "r²SCAN+rVV10", "starting_structure": "a calculated one, made by putting other elements into a structure from the Materials Project or the Crystallography Open Database and relaxing it with the learned potential PET-OMat"}, "values": {"host_band_gap_eV": 0.98, "stable_charges": [0, -1], "further_charges_may_be_stable": true, "transition_levels": [{"charges": "0/-1", "above_valence_band_eV": null, "below_conduction_band_eV": null}]}, "ground_state": {"method": "r²SCAN+rVV10", "program": "our DFT code", "energy_above_hull_meV_per_atom": 17, "magnetic_order": "none"}, "notes_on_the_results": {"notes": ["VASP then ran HSE06 on two of the defect's structures and on the perfect cell, with the atoms held. Those are the states that were stable in r²SCAN or might become so, and the hybrid hasn't tested any other charge. The valence-band top is the perfect cell's highest level, moved by r²SCAN's step from its k-point to the true top, and the gap of 1.0 eV is HSE06's by our DFT code. These values leave out spin–orbit coupling, which narrows the ground state's gap by 0.11 eV.", "As the Fermi level rises through the gap, the defect's charge goes from 0 to −1. (0/−1) isn't settled: at a charge of 0, the search for a trapped hole found only one that has at most a quarter of its orbital on any one atom, and whose depth this method can't give. It isn't known whether the defect can turn positive.", "Counting from the valence-band top, the study from r²SCAN+rVV10's energies, in the same gap, has (0/−1) not settled.", "At a charge of −1, it has 4 Te at 2.67 to 2.79 Å, where Ga had 4 Te at 2.58 to 2.69 Å.", "These further numbers aren't settled. By HSE06's own states, at 0 and −1, (0/−1) lies 0.09 eV inside the valence band."]}, "run_times": {"this_property": ["Our DFT code, r²SCAN single point, 2 runs (6 atoms): 7 s (48 k-points) and 25 s (192 k-points) on 4 vCPUs (Intel Xeon).", "Our DFT code, r²SCAN single point with band energies, 3 runs (6 atoms, 135 k-points): from 12 s (bands at 4 k-points) to 43 s (bands at 204 k-points) on 4 vCPUs (Intel Xeon 6975P-C), summing to 71 s.", "Our DFT code, HSE06 single point with band energies (6 atoms, 100 k-points, bands at 3 k-points): 87 s on 16 vCPUs (AMD EPYC).", "Our DFT code, HSE06 single point (6 atoms, 100 k-points): 37 s on 16 vCPUs (AMD EPYC 9R45).", "Our DFT code, r²SCAN DFPT permittivity and Born charges with their ground state (6 atoms, 48 k-points): 2.8 min on 4 vCPUs (AMD EPYC 9R45).", "Our DFT code, r²SCAN DFPT Γ-point phonons with their ground state (6 atoms, 48 k-points): 9.1 min on 4 vCPUs (AMD EPYC 9R45).", "pydefect, finite-size charge corrections, 13 runs: 2 s each on 4 vCPUs (AMD EPYC), summing to 26 s.", "Its runs, timed or not, include those on the perfect crystal, and the semilocal search for the defect's structures."]}}